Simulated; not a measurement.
{"formula": "LaYZn2As2O2", "space_group": "P4mm", "property": "electric field gradients and quadrupole couplings", "method": {"name": "r²SCAN", "program": "dft", "known_error": "In our tests on 74 crystals, 83 quadrupole couplings of various elements lay typically 10% from the measured ones, and within 25% four times in five, though small ones can be far off."}, "notes": ["The gradients are for atoms at rest. Vzz is the tensor's principal value of largest size. A coupling is the size of eQVzz/h, for the isotope's tabulated quadrupole moment Q (Stone, IAEA, INDC(NDS)-0833, 2021). A site's number counts its element's sites in the structure's order.", "The remaining notes are on the crystal's structure and ground state.", "The gap in r²SCAN is typically 20 to 30% too narrow, by our tests."], "caution": "Some of these results are doubtful; see the notes after them.", "values": {"sites": {"La": {"Vzz_1e21_V_per_m2": 6.17, "asymmetry": 0.0, "isotope": "139La", "quadrupole_coupling_size_MHz": 30.8, "highest_NQR_line_MHz": 6.59}, "Y": {"Vzz_1e21_V_per_m2": 10.5, "asymmetry": 0.0}, "Zn": {"Vzz_1e21_V_per_m2": 0.91, "asymmetry": 0.81, "isotope": "67Zn", "quadrupole_coupling_size_MHz": 2.67, "highest_NQR_line_MHz": 0.729}, "As1": {"Vzz_1e21_V_per_m2": 0.0}, "As2": {"Vzz_1e21_V_per_m2": 1.32, "asymmetry": 0.0, "Vzz_axis": "along c", "isotope": "75As", "quadrupole_coupling_size_MHz": 9.92, "highest_NQR_line_MHz": 4.96}, "O": {"Vzz_1e21_V_per_m2": -1.2, "asymmetry": 0.18, "isotope": "17O", "quadrupole_coupling_size_MHz": 0.741, "highest_NQR_line_MHz": 0.221}}}, "structure": {"cell": {"a": 4.014, "c": 9.005}, "sites": [["La", "1a", 0, 0, 0], ["Y", "1b", 0.5, 0.5, 0.2555], ["Zn", "2c", 0.5, 0, 0.6294], ["As", "1a", 0, 0, 0.456], ["As", "1b", 0.5, 0.5, 0.8042], ["O", "2c", 0.5, 0, 0.1415]], "relaxed_in": "r²SCAN", "starting_structure": "a calculated one from the Open Quantum Materials Database"}, "ground_state": {"method": "r²SCAN", "program": "dft", "energy_above_hull_meV_per_atom": 10, "magnetic_order": "none"}, "notes_on_the_results": {"notes": ["By Löwdin's projections, As2's p orbital along the axis of Vzz holds 1.49 electrons, and the two across it 1.49 each on average. These counts move charge from anions to cations, so they compare only between sites with like neighbours, and to about 0.03 electron. In our tests an imbalance of under 0.2 electron followed the gradient poorly.", "At As1, Vzz is under 0.005 in size, and is counted as zero.", "Where the asymmetry is near 1, Vzz's sign and axis say little."]}, "run_times": {"this_property": ["r²SCAN single point with electric field gradients (8 atoms, 256 k-points): 12 s on 4 vCPUs (AMD EPYC).", "r²SCAN single point (8 atoms, 256 k-points): 12 s on 4 vCPUs (AMD EPYC).", "Together these used 96 vCPU-seconds."]}}